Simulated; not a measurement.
{"formula": "Sc9Sn3C2", "space_group": "P-3m1", "property": "relaxed structure and formation energy", "method": {"name": "r²SCAN", "program": "dft", "known_error": "On alloys and other crystals with few anions or none in our tests, it missed measured formation enthalpies by 0.05 eV per atom and volumes by 1.5% on average. Its competing phases and elements may have used any of our builds. Put on one zero, their energies agreed within 0.13 meV per atom in nine of ten, but about one magnetic run in fifty ended in another state."}, "notes": ["A learned potential took the relaxation's first steps, and DFT finished it. No distortion of lower symmetry was looked for, except any that an order of spins or orbitals brings, so the crystal may be unstable against one.", "The values with spin–orbit coupling rest on a further run, with no atom moved and the spins started along c. All the others leave it out.", "The hull is built from a list of measured and predicted phases of these elements, in the same method. Most of those were relaxed by a learned potential and then loosely by DFT, which in a few left the potential's cell as it was.", "In our tests the cohesive energies of 22 transition metals missed by 0.4 eV per atom on average, and a compound carries its elements' errors in proportion.", "The states at the Fermi level are averaged over about 0.1 eV.", "A label such as Sc1 counts that element's sites, in the structure's order.", "Our list of phases has no other structure of this formula, so none was compared.", "r²SCAN puts grey tin, the reference for Sn, about 0.1 eV per atom too far below white tin, the metal (against the real difference in Mehl et al., arXiv:2010.07168). So a metal's formation energy can be about 0.1 eV too high for each Sn atom, as our fit to measured intermetallics also finds, with a wide scatter. That changes its energy above the hull only where elemental Sn is a competing phase."], "caution": "Some of these results are doubtful; see the notes after them.", "values": {"formation_energy_eV_per_atom": -0.762, "energy_above_hull_meV_per_atom": 25, "cohesive_energy_eV_per_atom": 5.14, "band_gap_eV": 0.0, "states_at_fermi_level_per_eV_per_atom": 0.69, "unenhanced_sommerfeld_coefficient_mJ_per_K2_per_mol_of_atoms": 1.62, "density_g_per_cm3": 4.68, "volume_Å3_per_atom": 19.88, "magnetic_order": "ferromagnetic", "kind_of_order_is_decided_in_this_method": true, "net_moment_μB_per_formula_unit": 3.33, "formation_energy_with_spin_orbit_eV_per_atom": -0.762, "band_gap_with_spin_orbit_eV": 0.0, "states_at_fermi_level_with_spin_orbit_per_eV_per_atom": 0.69, "dimensions_of_bonding": 3, "is_polar": false, "nearest_neighbours_Å": {"Sc–C": 2.24, "Sc–Sn": 3.19}, "neighbours": {"Sc1": "2 C at 2.26 Å (180° apart), 8 Sc (4 at 3.18 and 4 at 3.20 Å) and 4 Sn (2 at 3.20 and 2 at 3.22 Å)", "Sc2": "1 C at 2.24 Å, 8 Sc at 3.17 to 3.24 Å and 4 Sn (1 at 3.19 and 3 at 3.20 Å)", "Sn1": "12 Sc at 3.20 Å [cuboctahedron]", "Sn2": "12 Sc (3 at 3.19, 6 at 3.20 and 3 at 3.22 Å) [cuboctahedron]", "C": "6 Sc (3 at 2.24 and 3 at 2.26 Å) [CSc₆ octahedron]"}, "lowest_mixture_of_other_formulas": [{"formula": "Sc3SnC", "space_group": "Pm-3m", "share_of_atoms": 0.714, "formation_energy_eV_per_atom": -0.898, "structure_is_from": "the Materials Project"}, {"formula": "Sc3Sn", "space_group": "P6_3/mmc", "share_of_atoms": 0.286, "formation_energy_eV_per_atom": -0.509, "structure_is_from": "the Materials Project"}], "energy_above_that_mixture_meV_per_atom": 25}, "structure": {"cell": {"a": 6.399, "c": 7.847}, "sites": [["Sc", "3e", 0.5, 0, 0], ["Sc", "6i", 0.1683, 0.8317, 0.3311], ["Sn", "1a", 0, 0, 0], ["Sn", "2d", "1/3", "2/3", 0.6646], ["C", "2d", "1/3", "2/3", 0.1663]], "relaxed_in": "r²SCAN", "before_relaxation": {"source": "a calculated one from the Alexandria database", "space_group": "P-3m1", "cell": {"a": 6.412, "c": 7.87}, "sites": [["Sc", "3e", 0.5, 0, 0], ["Sc", "6i", 0.1695, 0.8305, 0.3303], ["Sn", "1a", 0, 0, 0], ["Sn", "2d", "1/3", "2/3", 0.6651], ["C", "2d", "1/3", "2/3", 0.1676]]}}, "notes_on_the_results": {"notes": ["The formation energy is relative to hcp Sc (ferromagnetic in r²SCAN, unlike the real metal; the moments lower that metal by about 40 meV per Sc atom), grey Sn and graphite.", "The relaxed crystal is itself among the listed phases, one from Alexandria.", "DFT often gives a metal weak moments that the real one lacks, so this one's may not be real."]}, "run_times": {"relaxation_and_ground_state": ["The learned potential PET-MAD, first guess at the structure, which DFT may not use (14 atoms): 12 s on 4 vCPUs (Intel Xeon).", "r²SCAN single point, 4 runs (14 atoms): from 12 s (144 k-points, light settings) to 47 s (144 k-points, spin-polarised, light settings) on 4 vCPUs (AMD EPYC), summing to 98 s.", "r²SCAN single point, 10 runs (spin-polarised): from 17 s (14 atoms, 144 k-points, light settings) to 62 s (28 atoms, 72 k-points, light settings) on 16 vCPUs (AMD EPYC), summing to 6.0 min.", "r²SCAN relaxation, 2 runs (spin-polarised, 4 steps): 18 s (14 atoms, 144 k-points) and 46 s (28 atoms, 72 k-points) on 16 vCPUs (AMD EPYC).", "r²SCAN single point with band energies (14 atoms, 486 k-points, bands at 117 k-points, spin-polarised): 54 s on 16 vCPUs (AMD EPYC).", "r²SCAN single point with density of states (14 atoms, 100 k-points, 800-point k-mesh for the density of states, spin-polarised): 28 s on 16 vCPUs (AMD EPYC).", "r²SCAN+SOC single point with density of states (14 atoms, 100 k-points, 800-point k-mesh for the density of states): 48 s on 16 vCPUs (AMD EPYC).", "Together these used 2.6 vCPU-hours."]}}